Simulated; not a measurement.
{"formula": "LiGa(PO4)F", "space_group": "P-1", "property": "Bader charges", "method": {"name": "r²SCAN, with Bader's analysis of the density", "program": "our DFT code", "known_error": "In our tests on over 100 crystals, our DFT code's and VASP's mean charges of an element differed by 0.01 e in the median, and by about 0.3 e at most, in perchlorates, where our DFT code's match a calculation with all the electrons."}, "notes": ["A Bader charge is not an oxidation state: in a salt it's usually smaller, and in an alloy it also counts how the atoms share the space.", "Our own script averages the atoms' charges, and gives any maximum of the density on a bond between two like atoms of a non-metal or metalloid to those atoms.", "The remaining notes are on the crystal's structure and ground state.", "The gap in r²SCAN is typically 20 to 30% too narrow, by our tests."], "values": {"mean_charges_e": {"Li": 0.92, "Ga": 2.16, "P": 3.89, "O": -1.54, "F": -0.8}, "mean_basin_volumes_Å3": {"Li": 3.2, "Ga": 6.6, "P": 2.7, "O": 14.6, "F": 12.4}}, "structure": {"cell": {"a": 5.097, "b": 5.222, "c": 7.155, "alpha": 107, "beta": 108.61, "gamma": 98.35}, "sites": [["Li", "2i", 0.2729, 0.6195, 0.1959], ["Ga", "1a", 0, 0, 0], ["Ga", "1b", 0, 0, 0.5], ["P", "2i", 0.3216, 0.6441, 0.7614], ["O", "2i", 0.1152, 0.6655, 0.8826], ["O", "2i", 0.2551, 0.7909, 0.604], ["O", "2i", 0.3067, 0.3367, 0.6548], ["O", "2i", 0.3668, 0.2398, 0.0766], ["F", "2i", 0.1278, 0.934, 0.2637]], "relaxed_in": "r²SCAN", "starting_structure": "a calculated one from the Materials Project"}, "ground_state": {"method": "r²SCAN", "program": "our DFT code", "energy_above_hull_meV_per_atom": 0, "magnetic_order": "none"}, "run_times": {"this_property": ["Our DFT code, r²SCAN single point with Bader charges (16 atoms, 270 k-points): 7 s on 16 vCPUs (AMD EPYC)."]}}